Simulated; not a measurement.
{"material": "amorphous B₇₂Si₂₀C₈ at 2.234 g/cm³", "nominal_atomic_percent": {"B": 72.0, "C": 8.0, "Si": 20.0}, "how_its_cells_were_made": "Learned potentials (NEPs) cooled 6 melts of about 100 atoms (starting temperature 2700 to 2900 K) at 5.9 to 6.3 K/ps, at the stated density. Of several coolings of each, the amorphous one of lowest energy was annealed by the learned potential PET-MAD. The amorphous ones were 6 from NEP89. VASP, in r²SCAN+rVV10 without spin, then relaxed each glass's atoms at 0 K. Springs hindered gas molecules from forming while it was hot. The density is an input. So fast a quench leaves far more dangling bonds than a real film has, and the composition may really crystallise or unmix.", "cell": "Number 2 of 6. One cell's values scatter about the glass's.", "atoms_in_the_cell": {"B": 72, "C": 8, "Si": 20}, "structure": {"method": "A learned potential's quench, last relaxed in r²SCAN+rVV10 by our DFT code.", "cubic_cell_side_angstrom": 10.22, "positions_angstrom": {"B": [[8.45, 7.87, 9.57], [5.72, 8.06, 5.59], [0.93, 1.43, 4.96], [0.72, 0.39, 1.82], [7.49, 5.38, 0.66], [4.94, 8.16, 2.97], [5.11, 9.71, 5.61], [4.81, 6.63, 9.22], [6.18, 9.32, 4.21], [4.64, 1.04, 6.17], [8.36, 3.81, 0.53], [3.89, 8.44, 5.37], [9.37, 4.28, 9.14], [9.74, 0.36, 9.78], [0.15, 7.83, 0.9], [7.41, 2.44, 1.66], [3.08, 1.63, 5.9], [0.08, 0.42, 6.15], [4.1, 8.09, 10.15], [2.47, 8.66, 9.56], [7.54, 5.47, 2.86], [1.4, 5.7, 4.77], [6.01, 5.05, 1.75], [1.04, 1.23, 3.23], [1.9, 6.02, 6.46], [9.42, 7.36, 5.42], [0.82, 5.11, 7.56], [1.73, 4.02, 4.37], [9.23, 3.13, 1.92], [4.69, 7.09, 4.42], [9.95, 4.11, 6.45], [8.95, 8.99, 0.49], [7.52, 8.61, 3.24], [6.61, 2.66, 3.39], [3.86, 8.01, 8.49], [2.51, 4.55, 7.18], [4.79, 8.45, 1.37], [8.57, 2.89, 9.16], [0.03, 4.51, 4.65], [5.45, 8.35, 8.94], [9.01, 4.99, 1.77], [5.73, 3.27, 2.04], [8.31, 1.21, 9.21], [8.35, 2.54, 3.34], [6.27, 7.62, 3.96], [10.18, 6.23, 1.53], [4.17, 9.56, 3.85], [9.05, 4.24, 3.4], [9.16, 9.19, 3.41], [10.07, 8.75, 9.42], [9.99, 9.2, 1.92], [2.58, 1.19, 4.18], [5.42, 9.56, 0.14], [5.66, 4.77, 6.7], [10.19, 7.7, 2.83], [9.17, 8.26, 7.99], [6.57, 3.8, 0.58], [8.82, 3.46, 7.65], [7.69, 2.2, 7.86], [8.77, 6.86, 6.88], [6.03, 4.38, 3.41], [0.09, 5.78, 6.01], [7.55, 3.88, 4.2], [3.41, 8.04, 3.76], [2.85, 4.87, 5.43], [0.46, 2.24, 1.54], [8.22, 9.41, 1.9], [0.72, 3.06, 5.42], [2.4, 3.23, 5.92], [0.75, 6.37, 10.12], [1.15, 3.38, 7.15], [8.86, 6.32, 8.54]], "C": [[7.61, 6.5, 9.61], [0.04, 5.49, 8.96], [1.18, 7.92, 9.94], [6.36, 7.03, 8.82], [0.65, 1.08, 0.45], [7.6, 6.95, 3.46], [3.88, 0.86, 3.43], [8.92, 7.59, 3.9]], "Si": [[1.58, 1.44, 7.4], [5.77, 2.37, 7.18], [5.58, 1.13, 4.27], [7.22, 0.47, 0.69], [7.38, 3.95, 6.2], [1.75, 7.04, 3.35], [4.77, 5.14, 4.86], [5.28, 3.11, 9.39], [2.05, 3.37, 2.42], [2.62, 7.89, 6.86], [2.14, 0.48, 9.56], [4.31, 1.07, 10.14], [6.68, 6.77, 6.93], [2.12, 5.56, 1.43], [0.4, 8.67, 6.39], [4.01, 2.15, 2.0], [4.42, 6.21, 0.99], [9.36, 0.83, 4.2], [9.06, 0.08, 7.68], [4.25, 4.88, 8.21]]}}, "density": {"method": "It's an input.", "g_per_cm3": 2.23}, "pressure": {"method": "The static pressure at that density, in r²SCAN+rVV10 by our DFT code.", "known_error": "It was within 1.5 GPa of VASP's in 19 films. It depends on the quench, and isn't a prediction of a deposited film's stress.", "gpa": -6.3}, "thermal_conductivity": {"method": "Calculated by the harmonic theory of Allen and Feldman, in r²SCAN+rVV10 without spin, by our plane-wave PAW DFT code. That relaxed the cell's atoms again at its volume, to 0.003 eV/Å, and found its force constants by perturbation theory, at 500 eV and the k-point (¼, ¼, ¼). They were interpolated to 4×4×4 wavevectors. The long-ranged forces of the Born charges are left out in this cell, where the filled and empty levels at that k-point, which may be a defect's, lie within 0.5 eV, and the levels there are smeared by 0.05 eV. A mode's diffusivity sums its couplings to the others by the heat flux, and we gave that sum's delta function a Gaussian's standard deviation of 1.8 meV, which is four spacings of the lower half of the modes. The modes have Bose–Einstein statistics, and the structure is frozen at every temperature. Anharmonicity, the long free paths of sound waves, any electrons' heat and a film's interfaces are left out.", "known_error": "It failed its check, and can read far too low. For 17 films of silicon nitride, silicon and carbon at room temperature, it gave a median 0.7 of the measured value, and 0.4 to 1.0 for eight in ten. It told them apart no better than one constant does. Hydrogenated silicon came out at a third of the measured value, and a bulk diamond-like carbon at under a tenth. Three carbon films read 0.8 to 1.5 at room temperature, and 0.4 to 0.9 at 100 K.", "cautions": ["Some of these results are doubtful; see the notes after them."], "at_300_k_w_per_m_k": 1.05, "along_x_y_and_z_at_300_k_w_per_m_k": [1.07, 1.05, 1.02], "by_temperature_w_per_m_k": {"100 K": 0.439, "150 K": 0.671, "200 K": 0.841, "250 K": 0.962, "300 K": 1.05, "400 K": 1.15, "500 K": 1.21, "600 K": 1.25}, "notes_on_the_results": {"cautions": ["In this cell, halving or doubling the Gaussian changes the value at 100 K by 21%."]}}, "run_times": ["r²SCAN+rVV10 relaxation, perturbation theory and Allen–Feldman sums in our DFT code (100 atoms): 347 s on 16 vCPUs (AMD EPYC)."]}